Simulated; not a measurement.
{"formula": "Ba3SrTi4O12", "space_group": "I4mm", "property": "a calculation that gave no result", "of": {"calculation": "a search for hops in a learned potential", "settings": {"ion": "Ba", "by": "interstitial"}}, "method": {"name": "a search for hops in a learned potential, for the crystal as relaxed in r²SCAN", "program": "UPET 0.3.1, and the DFT code"}, "notes": ["The remaining notes are on the crystal's structure and ground state.", "The gap in r²SCAN is typically 20 to 30% too narrow, by our tests."], "structure": {"cell": {"a": 7.912, "c": 8.123}, "sites": [["Ba", "2a", 0, 0, 0], ["Ba", "4b", 0, 0.5, 0.0006], ["Sr", "2a", 0, 0, 0.5089], ["Ti", "8c", 0.2492, 0.2492, 0.2591], ["O", "8c", 0.2466, 0.2466, 0.4848], ["O", "8d", 0.2476, 0, 0.7399], ["O", "8d", 0.2492, 0, 0.2408]], "relaxed_in": "r²SCAN", "starting_structure": "an ordered model of a disordered alloy, made by putting other elements into a structure from the Materials Project or the Crystallography Open Database and relaxing it with the learned potential PET-OMat"}, "ground_state": {"method": "r²SCAN", "program": "dft", "energy_above_hull_meV_per_atom": 6, "magnetic_order": "none"}, "notes_on_the_results": {"notes": ["No barrier is given for interstitial Ba, since the search in the learned potential failed to reach the saddle of a hop that may decide the barrier, and a second search, in PET-OMat, gave no sound path either. So DFT had no sound path to calculate. The search ran in the learned potential PET-MAD, in a supercell of 80 atoms that repeats every 11.2 Å, with the crystal's lattice held. The interstitial and its saddles were then relaxed again in a cell of 320 atoms (15.8 Å), whose energies are given. The potential has no notion of charge. In PET-MAD the perfect supercell is slightly unstable: relaxed from small random shifts, its atoms end up to 0.07 Å from their sites, and its energy falls by 0.8 meV per atom, or 0.06 eV in all. The hops are those of the distorted supercell, with one of each kind standing for the rest. The interstitial can rest in several forms. Form A is at (0.00, 0.00, 0.63), with 4 O at 2.37 Å and 1 Sr at 2.56 Å (1 atom of Sr has moved 1.5 Å). Form B, which is 0.16 eV higher, is at (0.50, 0.50, 0.85), with 4 O at 2.37 Å and 1 Sr at 2.56 Å (1 atom of Sr has moved 1.3 Å). Form C, which is 0.64 eV higher, is at (0.36, 0.50, 0.99), with 4 O at 2.36 to 2.40 Å and 1 Sr at 2.56 Å (1 atom of Sr has moved 1.5 Å). Energies are counted from the interstitial's lowest form. The interstitial's lowest hops are one from form B to form C, of 1.56 Å along ⟨101⟩, with its saddle at 1.37 eV (1.68 in the smaller cell); one from form A to form C, of 1.58 Å along ⟨101⟩, at 1.37 eV (1.68 in the smaller cell); one from form C to form C, of 1.54 Å along ⟨110⟩, at 1.46 eV; one from form B to form C, in which 2 atoms move together, by 4.88 and 2.88 Å, at 1.75 eV (3.96 in the smaller cell); one from form B to form C, in which 2 atoms move together, by 4.26 and 2.88 Å, at 2.49 eV. Of 23 candidate hops, 16 were followed to a saddle. As the potential relaxes them, without DFT, the hops that it followed to a saddle cross the crystal in all three directions at 1.75 eV, which fails a check and may be far off. That figure doesn't count as a value. Halfway along, and roughly relaxed by the potential in the smaller cell, one hop whose saddle wasn't reached lies at 2.46 eV. The search broke down there, so that is no result. Its band had its highest image at 8.82 eV when given up, which is no result either. The search was then repeated with PET-OMat as the potential. As the potential relaxes them, without DFT, the hops that it followed to a saddle cross the crystal along c at 2.57 eV, which is at best an upper limit. That figure doesn't count as a value. Halfway along, and roughly relaxed by the potential in the smaller cell, one hop whose saddle wasn't reached lies at 2.69 eV. The search broke down there, so that is no result. Its band had its highest image at 2.77 eV when given up, which is no result either. Every barrier, place, length and energy here, but the perfect crystal's, comes from structures that the learned potential relaxed and DFT didn't. Fixed settings of the search for hops, unless a run says otherwise: BFGS relaxes the defect's forms to 0.015 eV/Å or for 150 steps, whichever comes first. A band starts with 5 to 9 images between its ends, and has springs of 1 eV/Å² and the improved tangent. FIRE moves it to 0.3 eV/Å or for 25 steps, and then, with its top image climbing and looser limits for the others, to 0.04 eV/Å or for 80 steps. A band that passes a resting place is split there. A top image that hasn't settled is then moved on its own, by BFGS. A hop is given up if its ends relax to other places, if over 0.12 eV/Å is left on its top image, or if an atom jumps over 2.2 Å between images. In a larger cell BFGS relaxes each form and saddle to 0.01 eV/Å or for 110 steps, with a saddle kept from moving along its band. Any band still running 120 minutes into the search is stopped, and so is any relaxation at 180 minutes. Within one search, any second potential only recalculates the energies, with no atom moved, and its figures aren't given here."]}, "run_times": {"this_calculation": ["The learned potential PET-MAD, relaxations and nudged elastic bands for an interstitial's hops (81 atoms, at least 16 paths, minima and saddles relaxed again with 321 atoms): 2.2 h on 16 vCPUs (AMD EPYC).", "The learned potential PET-OMat, relaxations and nudged elastic bands for an interstitial's hops (81 atoms, at least 12 paths, minima and saddles relaxed again with 321 atoms): 66 min on 16 vCPUs (AMD EPYC).", "Together these used 53 vCPU-hours."]}}